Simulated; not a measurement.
{"formula": "FrBeF3", "space_group": "Pnma", "property": "band gap", "method": {"name": "HSE06, without phonons or spin–orbit coupling, but for the values that name the coupling", "program": "dft"}, "notes": ["HSE06's band edges were sought on its k-mesh, at points where the ground state's bands lie at or near their edges, and where its own levels pointed to a narrower gap. So a place that symmetry doesn't fix is usually taken from those bands, and is only rough.", "The change that spin–orbit coupling makes to the gap is from HSE06 made self-consistent with it.", "Coordinates of k are in the reciprocal axes of the conventional cell.", "The remaining notes are on the crystal's structure and ground state.", "Nearly all the compounds of Fr from which the hull is built are copies of like elements' compounds, so a missing competing phase is likelier than usual."], "structure": {"cell": {"a": 4.893, "b": 6.187, "c": 12.737}, "sites": [["Fr", "4c", 0.2352, 0.25, 0.1062], ["Be", "4c", 0.3125, 0.25, 0.8196], ["F", "4c", 0.1274, 0.25, 0.7169], ["F", "8d", 0.2379, 0.5441, 0.3811]], "relaxed_in": "r²SCAN", "starting_structure": "a guess, made by putting other elements into another crystal's structure, with its cell estimated from like compounds, by learned potentials and a fit to DFT's volumes"}, "values": {"band_gap_eV": 8.23, "gap_type": "indirect", "valence_top_at": "near k = (0, 0.47, 0)", "conduction_bottom_at": "Γ", "least_direct_gap_eV": 8.3, "least_direct_gap_at": "Γ", "band_gap_with_spin_orbit_eV": 7.96, "gap_type_with_spin_orbit": "direct, or nearly so", "least_direct_gap_with_spin_orbit_eV": 7.96}, "ground_state": {"method": "r²SCAN", "program": "dft", "energy_above_hull_meV_per_atom": 2, "band_gap_eV": 7.03, "band_gap_with_spin_orbit_eV": 6.9, "magnetic_order": "none"}, "notes_on_the_results": {"on_the_method": {"known_error": "In our tests on 19 halides to which it gave over 6 eV, HSE06 was 2 eV narrower than the measured gap on average."}}, "run_times": {"this_property": ["HSE06 single point with band energies (20 atoms, 18 k-points, bands at 7 k-points): 9 s on 32 vCPUs (AMD EPYC).", "HSE06 single point with band energies (20 atoms, 12 k-points, bands at 2 k-points): 9 s on 16 vCPUs (AMD EPYC).", "HSE06+SOC single point with band energies (20 atoms, 12 k-points, bands at 2 k-points): 6.1 min on 32 vCPUs (AMD EPYC).", "Together these used 3.4 vCPU-hours."]}}